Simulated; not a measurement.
{"formula": "TiPd8Sb2", "space_group": "Immm", "property": "electric field gradients and quadrupole couplings", "method": {"name": "r²SCAN", "program": "our DFT code", "known_error": "In our tests on 74 crystals, 83 quadrupole couplings of various elements lay typically 10% from the measured ones, and within 25% four times in five, though small ones can be far off."}, "notes": ["The gradients are for atoms at rest. Vzz is the tensor's principal value of largest size. A coupling is the size of eQVzz/h, for the isotope's tabulated quadrupole moment Q (Stone, IAEA, INDC(NDS)-0833, 2021). A site's number counts its element's sites in the structure's order.", "Spin–orbit coupling is left out, which can move the gradients at and beside Sb. In our tests it moved some heavy elements' by next to nothing, and Bi's in Bi₂Se₃ by over half."], "caution": "Some of these results are doubtful; see the notes after them.", "values": {"sites": {"Ti": {"Vzz_1e21_V_per_m2": -0.04}, "Pd1": {"Vzz_1e21_V_per_m2": -3.96, "asymmetry": 0.49, "isotope": "105Pd", "quadrupole_coupling_size_MHz": 63.2, "highest_NQR_line_MHz": 18.2}, "Pd2": {"Vzz_1e21_V_per_m2": -8.31, "asymmetry": 0.51, "isotope": "105Pd", "quadrupole_coupling_size_MHz": 133, "highest_NQR_line_MHz": 38.0}, "Pd3": {"Vzz_1e21_V_per_m2": 4.14, "asymmetry": 0.08, "isotope": "105Pd", "quadrupole_coupling_size_MHz": 66.1, "highest_NQR_line_MHz": 19.8}, "Sb": {"Vzz_1e21_V_per_m2": -2.36, "asymmetry": 0.26, "Vzz_axis": "along b", "isotope": "121Sb", "quadrupole_coupling_size_MHz": 31.0, "highest_NQR_line_MHz": 9.17}}}, "structure": {"cell": {"a": 3.989, "b": 7.489, "c": 12.148}, "sites": [["Ti", "2a", 0, 0, 0], ["Pd", "4h", 0, 0.222, 0.5], ["Pd", "4j", 0.5, 0, 0.1451], ["Pd", "8l", 0, 0.2594, 0.1633], ["Sb", "4i", 0, 0, 0.3268]], "relaxed_in": "r²SCAN", "starting_structure": "a calculated one from the Alexandria database"}, "ground_state": {"method": "r²SCAN", "program": "our DFT code", "energy_above_hull_meV_per_atom": 30, "magnetic_order": "none"}, "notes_on_the_results": {"notes": ["At Sb, a coarser mesh of k-points changes the gradient by 7%.", "By Löwdin's projections, Sb's p orbital along the axis of Vzz holds 1.13 electrons, and the two across it 1.12 each on average. These counts move charge from anions to cations, so they compare only between sites with like neighbours, and to about 0.03 electron. In our tests an imbalance of under 0.2 electron followed the gradient poorly.", "The gradient at Pd1, Pd2 and Pd3 is what is left of large parts that cancel. In our repeats of gradients over 0.3 × 10²¹ V/m² that passed our other checks, our DFT code's and VASP's sizes differed by over a quarter at 3 of 36 sites of Pd and 12 of 55 of Pt.", "At Ti, Pd1, Pd2 and Pd3, a coarser mesh of k-points may change the gradient by up to a quarter, or by 0.04 × 10²¹ V/m² where it is small.", "At Ti the asymmetry comes out as 0.34, and 49Ti's coupling and highest NQR line as 0.236 and 0.05 MHz. Only Vzz is given as a value, and it shows only that the gradient is near zero, since in a metal so small a one may be mostly the k-mesh's noise."]}, "run_times": {"this_property": ["Our DFT code, r²SCAN single point with electric field gradients (11 atoms, 1,080 k-points): 16 s on 16 vCPUs (AMD EPYC).", "Our DFT code, r²SCAN single point with electric field gradients (11 atoms, 540 k-points): 32 s on 4 vCPUs (AMD EPYC).", "Our DFT code, r²SCAN single point (11 atoms, 540 k-points): 49 s on 4 vCPUs (AMD EPYC).", "Together these used 9.7 vCPU-minutes."]}}